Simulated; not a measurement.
{"film": "Rh", "face": "Rh(100)", "precursor": "Rh(CH2CHCHCH2)Cp", "co_reactants": ["HCOOH"], "abbreviations": {"CpH": "cyclopentadiene, C5H6", "Cp": "cyclopentadienyl, C5H5"}, "about": "A calculated cycle of thermal atomic layer deposition (ALD), in growth on one face of the film itself, so it says nothing of nucleation on another material. Its values are calculated, and use a measurement only where they say so. The precursor and the process may never have been tried, and volatility wasn't calculated. * marks an adsorbed species, (g) a gas and (s) a solid. Formulas show which atoms are joined, and no multiple bonds.", "caveat": "In rev-vdW-DF2's tests of this slab with Cl, CO and an adatom, a finer k-mesh than the energies' moved an energy of adsorption by up to 0.01 eV (0.6%), a wider cell (where the site was the same) by 0.007 eV (0.4%), and more held layers by 0.02 eV (1.1%), where the percentages are of those energies' mean size.", "series": ["Thermal ALD on Rh(100) with HCOOH, in which the metal's precursor changes", "Thermal ALD on Rh(100) from Rh(CH2CHCHCH2)Cp, in which the co-reactant changes", "Thermal ALD from Rh(CH2CHCHCH2)Cp and HCOOH, in which the film or its face changes"], "conditions": "Rh(CH2CHCHCH2)Cp at 10 Pa for 2 s, then HCOOH at 100 Pa for 10 s, each followed by 5 s in vacuum.", "method": {"slab": "The slab was cut from the crystal at rev-vdW-DF2's lattice (a = 3.811 Å), and is 7.6 Å thick, with its lowest 60% of atoms held. In rev-vdW-DF2 its surface energy is 14% above that of the lowest face that was tried, (111).", "dft": "Plane-wave PAW DFT in our DFT code. Each adsorbed fragment and each step was calculated alone on a slab about 11 to 14 Å wide. Learned potentials proposed poses and paths, and rev-vdW-DF2 gave the structures and the adsorbates' harmonic vibrations. r²SCAN+rVV10, optB88-vdW and RPBE are single points on those. optB88-vdW is close kin to rev-vdW-DF2, so their agreement shows little. RPBE has no dispersion, and can leave a molecule unbound on those structures, which acts as a false barrier to its landing, so its kinetics means little for bulky precursors.", "network": "The steps were listed by rule: the loss of each ligand, the scissions of small fragments, chosen transfers of H and of ligands, and the ways to volatile products. A step outside that list may be faster. A metal complex or silane that any of our cycles doses is taken only in the pose in which it lands, even where a step makes it on the face. Some have a form that is lower by 0.2 to about 2 eV, so such a step can be far too slow. A larger ligand breaks down only by the one or two routes that a rough search with the learned potential PET-MAD found easiest, and takes H in one order. That choice matters: for one Ru precursor, adding other cycles' carbon fragments cut the growth 7 to 600 times, and the precursor's own deposition thousands of times.", "rates": "Harmonic transition-state theory, on the adsorbates' own modes less a saddle's lowest, with those under 50 cm⁻¹ raised to that, and ideal gases with their full entropy. There's no tunnelling, and equivalent paths count once. Diffusion and a molecule's landing in its adsorbed state are assumed to have no barrier. An atom joins or leaves a solid, with no barrier, as a bare adatom. On a flat face a lone one usually lies well above the solid, so the last ligand may leave more easily at a real step or island. A metal atom can also do so with one of the face's O, as at a kink, and in a further run with one halogen. Either can give etching, which may or may not be real. Where DFT's layers of a compound film's own elements, or of Al or Zn, gather into islands, atoms also pass straight between those and the solids, which can speed etching as well as growth, though a step's values are a lone adatom's. Other atoms first have to leave theirs.", "simulation": "Our own mean-field rate equations, with 15 sites a nm² and nothing fitted to measurements, ran from the clean face for up to 100 cycles. Residues can go on building up for thousands, so even a growth that isn't marked as still changing may later fall, or stop. By-products never return, one with a metal, Si or B but no C or H leaves no faster than its vapour pressure in that functional allows (where it isn't also a reactant, and the calculated solids and 100 Pa of O2 can make it up; RPBE's is often many powers of ten above the others', and can give false etching), and the face keeps its structure. In a cycle, residues stay on top and block the face, and a solid that their chemical potentials favour is only noted. The precursor was also run by itself, on the steps that all its cycles on this face share, and once more with its metal's carbides, nitrides, oxides and phosphides free to grow and one atomic layer of the film within reach. Any carbon of its own can also become graphite, with no barrier, in a third such run, and in no other. In those three its own O, and its N except on a nitride, are crowded as its other fragments are. No other solid has a surface of its own, so the model can miss the growth of an oxide that ends a real window. The cycles ended sooner only where they repeated exactly, or were very slow to integrate. Any others are marked as still changing if their deposit varied by over 5% plus 0.005 atoms a nm² in the last 30, unless they swing. A swing's mean can depend on the time steps. Bare foreign adatoms that are under 1e-20 a site name no solid, unless the face also holds islands of them, or bare carbon chains.", "crowding": "A fragment's binding weakens as in DFT's layers of it, or of one with the same two or more atoms other than H, and steeply beyond the densest, which a small cell can make too sharp for a large ligand. Any other, and NH3, is raised by the layer's spreading pressure times its van der Waals footprint, and if it's volatile by at most its binding. Any attraction in DFT's layers is left out, unless single atoms gather into islands. A gas with a calculated vapour pressure counts as volatile above 1e-4 Pa, a sharp switch that can itself start or stop the growth. Only this cycle's own layers lend their curves, so another cycle on this face may crowd the same fragment differently. A molecule that may lie on top of the layer takes almost no room, so one that evaporates slowly can pile up past a layer. A metal complex's saddle is raised as its reactants are, and any other by the mean of its two sides. There are no hydrogen bonds between unlike species, so NH3 and H2O are hindered too much. In 5678 of our rev-vdW-DF2 calculations of a fragment or a saddle in a layer of another, made after this rule was chosen, the mean rise was 0.52 eV, and 0.80 eV by this rule, whose mean error was 0.50 eV (77% of the rises' mean size). 40% of those layers were of O, CO, Cl or F, and 75% on pure metals. A full layer can jam, since a step's products need their whole size in it, which can give a false lack of growth. Growth can be very sensitive to those sizes: making one residue 7% smaller cut one cycle's a hundredfold, and giving fragments that differ only in H their own sizes, in place of one, moved some onsets by over 200 K, in several functionals alike. The model also assumes that H crowds only H, that bare metal atoms crowd only each other, that a co-reactant's own O, N, halogen, Si, B, Al or Zn species crowd only each other (but for O beside a halide or oxide precursor), and that all the rest crowd each other. In DFT's layers those groups do crowd each other. The assumption stands in for a real layer's defects and for reactions on top of it, so the groups' amounts can add up to more than a real face holds. One further run has a single group. Where a layer was calculated in two cells, and its lone fragment binds more strongly in the wider one than in the narrower, that gain is left out, as is any smaller repulsion."}, "checks_against_measurements": ["This model missed our pass mark against published processes (70% of each outcome right, and temperatures within 50 K, better than guessing their median and 75% in order). So did an earlier version, whose cases guided its changes. It ran at its own doses, on flat faces, and is fitted to no case, but wasn't built blind to any. Growth counted, self-limited or not, at any temperature that the paper tried, unless one foreign solid stayed favoured. The figures are rev-vdW-DF2's. Its new cases are too few for a pass. Of 6 processes that grew the metal, it grew it in 3, but all of those are just old cases with one more dose. In 6 that grew an oxide or a nitride, it grew no metal, but nothing else either. For 7 precursors, its temperatures of decomposition were a mean 219 K from the published ones (42% of the absolute temperature; +162 K with its sign), or 120 K (23%; +40 K) if their carbon can become graphite, against 85 K for guessing their median. Many of the published ones are only upper bounds, and one is disputed. On the old cases, which are no test of the changes, it grew the metal in 19 of the 24 that did (RPBE in 4, and rev-vdW-DF2 in 2 if every adsorbate crowds every other), and wrongly in 3 of the 11 that didn't. It was off by 78 K (16%; +58 K) in 18 lowest reported temperatures of growth, against 47 K for guessing, and by 267 K (50%; +255 K) in 8 of decomposition, or 126 K (24%; +37 K) with graphite, against 86 K. Temperatures outside 50 to 650 °C count as those ends, and without graphite 9 of the 15 precursors didn't decompose below 650 °C. Most of the processes that grew the metal burn the ligands of Ru, Rh or Ir, and none confirms the model's growth from a chloride, or of a silicide or an aluminide.", "The model also missed our pass mark on published processes for Co, Cu, Ni, Pt, W and four nitrides, with no silicide or aluminide among them. They were listed beforehand, but the model was then changed after runs on closely related cycles, and a few weren't calculated. In rev-vdW-DF2 it grew the metal in 13 of 15 that did (7 if every adsorbate crowds every other, and 4 in RPBE), though two of those were only a Cu precursor's own decomposition. The count stayed at 13 until more of nitrogen's steps were added, which made it 14, but that came after these results had been seen, so the gain is no test. It grew the metal in just 2 of 12 more that had been set aside as poorer tests. It grew a conducting nitride in 2 of 10 that did, and only from 450 °C. Of 28 that gave an oxide, another nitride or nothing, it wrongly grew the conductor in 11 (4 with that crowding), and nothing in 14. With O₂ or O₃ as the only co-reactant, all 12 processes of Co, Cu, Ni and W really gave oxides, but it gave the metal in 7. It was off by a mean 122 K (23% of the absolute temperature; +89 K with its sign) in 11 lowest reported temperatures of growth, most of all on the nitrides, against 79 K for guessing their median. In 11 temperatures of decomposition, many only bounds and none on Cu or Ni, it was off by 264 K (51%; +264 K), or 135 K (26%; +84 K) with graphite, against 66 K. Those figures count as 650 °C the 2 that didn't grow below that, and the 7 that didn't decompose (1 with graphite).", "Against the tabulated enthalpies of 26 whole reactions of 12 precursors (halides, carbonyls and RuO₄), for each molecule of precursor, the mean absolute error was 1.57 eV (47% of the mean size) in rev-vdW-DF2, 1.59 (47%) in r²SCAN+rVV10, 1.94 (57%) in optB88-vdW and 1.76 (52%) in RPBE. Every one was too far uphill in every method, so the methods' spread doesn't show this error. VASP repeated three of them in all but RPBE, and was a further 0.05 to 0.36 eV uphill (2% to 13% of the error). In rev-vdW-DF2, 93 differences between them of over 0.3 eV (5.1 on average) were 15% off, and 95% had the right sign. So rev-vdW-DF2 missed our pass mark (0.5 eV and 15%). For 3 that burn two precursors' ligands, the mean absolute error was 5.53 eV (8.9% of the mean size) in rev-vdW-DF2, 4.46 (7.1%) in r²SCAN+rVV10, 5.67 (9.1%) in optB88-vdW and 4.88 (7.8%) in RPBE. So rev-vdW-DF2 missed our pass mark (the same).", "Against 15 barriers of small molecules on Ru, Rh, Ir and NiAl, derived from measurements (three are those of functionals that match molecular beams, one of them RPBE), the mean absolute error was 0.41 eV (46% of the mean size) in rev-vdW-DF2, 0.50 (55%) in r²SCAN+rVV10, 0.35 (39%) in optB88-vdW and 0.16 (18%) in RPBE. On average rev-vdW-DF2 put the 7 from the gas 0.56 eV (77%) too low, the 5 splittings on the surface 0.29 eV (31%) too low and the 3 recombinations 0.28 eV (22%) too high. In rev-vdW-DF2, 29 differences between them of over 0.2 eV (0.87 on average) were 58% off, and 86% had the right sign. So rev-vdW-DF2 missed our pass mark (0.2 eV and 25%, with differences under 50% off and 85% right in sign). RPBE met it. Trends between faces are barely tested. No measured case had a halogen, a precursor or a large ligand, or was on Mo or a silicide.", "Against 9 binding energies of H, O and small molecules on Ru, Rh and Ir, derived from measurements, the mean absolute error was 0.33 eV (29% of the mean size) in rev-vdW-DF2, 0.49 (43%) in r²SCAN+rVV10, 0.33 (29%) in optB88-vdW and 0.29 (25%) in RPBE. In rev-vdW-DF2, all of them were too strong. RPBE's error is mostly that of NH₃ and two alkanes, which it binds too weakly or not at all. In rev-vdW-DF2, 7 differences between them of over 0.2 eV (0.61 on average) were 25% off, and 100% had the right sign. So rev-vdW-DF2 missed our pass mark (0.2 eV and 25%, with differences under 50% off and 85% right in sign). Trends between faces are barely tested. No measured case had a halogen, a precursor or a large ligand, or was on Mo or a compound."], "this_network": {"fragments": 86, "steps": {"with a saddle": 125, "with no saddle on their lowest proposed path": 1, "with an estimated top": 1}, "layers": 14}, "how_steps_are_given": "Each functional's list is the reaction energy and the barrier (electronic, in eV), and log10 of the rate constant per second at 200, 300 and 400 °C. All are for the bare face, and count from reactants that lie apart, so crowding changes them. A rate is the constant times each reactant's coverage, and a landing's is for one site at its dose's pressure. The bonds and the prefactor are rev-vdW-DF2's, and the prefactor goes with the electronic barrier at 300 °C. The lists of fastest steps rank only scissions, chosen transfers and desorption, and not additions or most other reverse steps, which may be faster.", "cycle": {"simulation": "rev-vdW-DF2's at 450 °C", "outcome": "self-limited growth, with solid C favoured", "its mean cycle's balance for each Rh atom, to two figures, without traces but with side reactions, which an endless supply of gas can make huge": "Rh(CH2CHCHCH2)Cp(g) + 440000 HCOOH(g) → Rh(s) + 0.22 CH2CHCHCH2(g) + 440000 CO2(g) + 0.43 C2H2(g) + 5500 CO(g) + 440000 H2(g) + 5500 H2O(g)", "route": "One closed route along that cycle's net flows, for one unit of Rh. Others run beside it, so its net reaction needn't be the balance.", "net": {"reaction": "Rh(CH2CHCHCH2)Cp(g) + 9 HCOOH(g) → Rh(s) + 18 CO(g) + 29/2 H2(g)", "electronic energy, and free energy at 200, 300 and 400 °C with each gas at 1 bar, in eV": {"rev-vdW-DF2": [20.92, 2.3, -0.8, -3.92], "r²SCAN+rVV10": [22.87, 4.25, 1.15, -1.98], "optB88-vdW": [19.32, 0.7, -2.41, -5.53], "RPBE": [17.93, -0.69, -3.79, -6.92]}, "agreement": "The functionals disagree on the sign at 300 °C, where they differ by up to 4.94 eV, or 242% of its mean size.", "by_other_methods": {"about": "Enthalpy at 298 K, partly from measurement. The gases and the solid's free atoms are in each method, in Gaussians, with rev-vdW-DF2's vibrations. The atoms condense by their elements' measured enthalpies of sublimation (CRC Handbook, 2000), and a compound forms from its elements in rev-vdW-DF2. It has no spin–orbit coupling, whose lowering of a heavy atom would put deposition further downhill. No rate or simulation uses it. Against the tabulated enthalpies of 12 reductions of gaseous halides and oxides by H₂, the mean absolute error was 0.46 eV (20% of the mean size) in ωB97M-V, 0.55 (23%) in ωB97M(2) and 0.35 (15%) in CCSD(T). So ωB97M-V missed our pass mark (0.5 eV and 15%). On the 26 reactions by which the slabs' methods were checked, the mean absolute error was 0.72 eV (21% of the mean size) in ωB97M-V, 0.85 (25%) in ωB97M(2) and 0.32 (9.4%) in CCSD(T). On the 3 that burn ligands, the mean absolute error was 1.68 eV (2.7% of the mean size) in ωB97M-V, 1.68 (2.7%) in ωB97M(2) and 0.32 (2.1%) in CCSD(T) (on the 1 that gave a value). No scored case had Rh or Ir.", "enthalpy_at_25_°C_eV": {"CCSD(T)": 11.65, "ωB97M-V": 12.56, "ωB97M(2)": 12.58}}}, "doses": [{"dose": "Rh(CH2CHCHCH2)Cp", "sum": "Rh(CH2CHCHCH2)Cp(g) → Rh(s) + 11/2 H2(g) + 9 C*", "steps": [{"step": "Rh(CH2CHCHCH2)Cp(g) → Rh(CH2CHCHCH2)(Cp)*", "rev-vdW-DF2": [-3.98, 0.0, 3.7, 3.7, 3.7], "r²SCAN+rVV10": [-4.63, 0.0, 3.7, 3.7, 3.7], "optB88-vdW": [-3.82, 0.0, 3.7, 3.7, 3.7], "RPBE": [-1.25, 0.0, 3.7, 3.7, 3.7]}, {"step": "Rh(CH2CHCHCH2)(Cp)* → Rh(cyclo[CCHCHCHCH])(CH2CHCHCH2)* + H*", "rev-vdW-DF2": [-0.65, 0.47, 8.6, 9.3, 9.9], "r²SCAN+rVV10": [-0.67, 0.42, 9.1, 9.8, 10.2], "optB88-vdW": [-0.7, 0.51, 8.1, 8.9, 9.5], "RPBE": [-0.8, 0.52, 8.1, 8.9, 9.5], "bonds_at_the_saddle": "C–H 1.54 Å", "log10_prefactor": 13.5}, {"step": "Rh(cyclo[CCHCHCHCH])(CH2CHCHCH2)* → Rh(CH2CHCHCH2)* + cyclo[CCHCHCHCH]*", "rev-vdW-DF2": [0.72, 0.82, 3.9, 5.4, 6.5], "r²SCAN+rVV10": [0.73, 0.81, 4.0, 5.5, 6.5], "optB88-vdW": [0.68, 0.83, 3.8, 5.3, 6.4], "RPBE": [0.62, 0.79, 4.2, 5.7, 6.7], "bonds_at_the_saddle": "Rh–C 2.96 Å", "log10_prefactor": 12.6}, {"step": "Rh(CH2CHCHCH2)* → Rh(CH2CHCHCH)* + H*", "rev-vdW-DF2": [-0.05, 0.46, 9.4, 10.1, 10.5], "r²SCAN+rVV10": [-0.14, 0.42, 9.9, 10.4, 10.8], "optB88-vdW": [0.05, 0.55, 8.5, 9.3, 9.8], "RPBE": [0.14, 0.6, 8.0, 8.8, 9.5], "bonds_at_the_saddle": "C–H 1.63 Å", "log10_prefactor": 14.1}, {"step": "cyclo[CCHCHCHCH]* → cyclo[CCCHCHCH]* + H*", "rev-vdW-DF2": [0.1, 0.6, 7.9, 8.9, 9.5], "r²SCAN+rVV10": [0.03, 0.58, 8.0, 9.0, 9.6], "optB88-vdW": [0.14, 0.66, 7.3, 8.3, 9.1], "RPBE": [0.1, 0.61, 7.8, 8.7, 9.4], "bonds_at_the_saddle": "C–H 1.64 Å", "log10_prefactor": 14.1}, {"step": "Rh(CH2CHCHCH)* → Rh* + CH2CHCHCH*", "rev-vdW-DF2": [-0.07, 0.3, 9.1, 9.7, 10.1], "r²SCAN+rVV10": [-0.06, 0.28, 9.3, 9.9, 10.2], "optB88-vdW": [-0.11, 0.3, 9.2, 9.7, 10.1], "RPBE": [-0.01, 0.44, 7.7, 8.5, 9.1], "bonds_at_the_saddle": "Rh–C 3.21 Å", "log10_prefactor": 12.4}, {"step": "cyclo[CCCHCHCH]* → CCHCHCHC*", "rev-vdW-DF2": [-0.73, 0.91, 4.8, 6.5, 7.7], "r²SCAN+rVV10": [-0.91, 0.99, 4.0, 5.8, 7.1], "optB88-vdW": [-0.63, 0.83, 5.7, 7.2, 8.3], "RPBE": [-0.59, 0.69, 7.2, 8.4, 9.3], "bonds_at_the_saddle": "C–C 2.07 Å", "log10_prefactor": 14.5}, {"step": "CCHCHCHC* → CHCHCHC* + C*", "rev-vdW-DF2": [-0.36, 1.26, 0.3, 2.6, 4.2], "r²SCAN+rVV10": [-0.42, 1.39, -1.1, 1.4, 3.2], "optB88-vdW": [-0.25, 1.26, 0.4, 2.6, 4.2], "RPBE": [-0.29, 1.15, 1.5, 3.5, 5.0], "bonds_at_the_saddle": "C–C 2.04 Å", "log10_prefactor": 13.7}, {"step": "CH2CHCHCH* → CH2CHCCH* + H*", "rev-vdW-DF2": [-0.34, 0.28, 11.5, 11.7, 12.0], "r²SCAN+rVV10": [-0.44, 0.25, 11.8, 12.0, 12.2], "optB88-vdW": [-0.25, 0.38, 10.4, 10.9, 11.2], "RPBE": [-0.21, 0.38, 10.4, 10.8, 11.2], "bonds_at_the_saddle": "C–H 1.54 Å", "log10_prefactor": 14.2}, {"step": "CH2CHCCH* → CHCHCCH* + H*", "rev-vdW-DF2": [-0.12, 0.36, 10.2, 10.7, 11.1], "r²SCAN+rVV10": [-0.18, 0.34, 10.4, 10.9, 11.2], "optB88-vdW": [-0.07, 0.43, 9.5, 10.2, 10.6], "RPBE": [-0.03, 0.44, 9.4, 10.1, 10.5], "bonds_at_the_saddle": "C–H 1.62 Å", "log10_prefactor": 13.9}, {"step": "CHCHCCH* → CHCCHC* + H*", "rev-vdW-DF2": [0.1, 0.7, 6.9, 8.0, 8.8], "r²SCAN+rVV10": [0.03, 0.67, 7.2, 8.3, 9.1], "optB88-vdW": [0.21, 0.79, 6.0, 7.3, 8.2], "RPBE": [0.15, 0.74, 6.5, 7.7, 8.5], "bonds_at_the_saddle": "C–H 1.58 Å", "log10_prefactor": 14.2}, {"step": "CHCHCHC* → CCHCHC* + H*", "rev-vdW-DF2": [-0.41, 0.32, 11.2, 11.6, 12.0], "r²SCAN+rVV10": [-0.52, 0.28, 11.6, 12.0, 12.2], "optB88-vdW": [-0.32, 0.41, 10.3, 10.8, 11.3], "RPBE": [-0.34, 0.38, 10.6, 11.1, 11.5], "bonds_at_the_saddle": "C–H 1.48 Å", "log10_prefactor": 14.4}, {"step": "CCHCHC* → CHCHC* + C*", "rev-vdW-DF2": [0.09, 1.32, -0.6, 1.8, 3.5], "r²SCAN+rVV10": [-0.02, 1.3, -0.4, 1.9, 3.6], "optB88-vdW": [0.11, 1.35, -0.9, 1.6, 3.3], "RPBE": [0.13, 1.38, -1.2, 1.3, 3.0], "bonds_at_the_saddle": "C–C 1.78 Å", "log10_prefactor": 13.4}, {"step": "CHCCHC* → CHCCH* + C*", "rev-vdW-DF2": [-0.34, 0.83, 4.8, 6.3, 7.3], "r²SCAN+rVV10": [-0.46, 0.79, 5.1, 6.6, 7.6], "optB88-vdW": [-0.3, 0.9, 4.0, 5.6, 6.8], "RPBE": [-0.29, 0.9, 4.0, 5.6, 6.8], "bonds_at_the_saddle": "C–C 1.89 Å", "log10_prefactor": 13.5}, {"step": "CHCCH* → CHC* + CH*", "rev-vdW-DF2": [-0.73, 0.86, 4.3, 5.8, 6.9], "r²SCAN+rVV10": [-0.85, 0.86, 4.3, 5.8, 6.9], "optB88-vdW": [-0.63, 0.95, 3.4, 5.1, 6.3], "RPBE": [-0.68, 0.93, 3.6, 5.2, 6.4], "bonds_at_the_saddle": "C–C 1.79 Å", "log10_prefactor": 13.4}, {"step": "CHCHC* → C2H2* + C*", "rev-vdW-DF2": [-1.18, 0.28, 10.6, 11.0, 11.3], "r²SCAN+rVV10": [-1.29, 0.26, 10.9, 11.2, 11.5], "optB88-vdW": [-1.09, 0.41, 9.1, 9.8, 10.3], "RPBE": [-1.07, 0.4, 9.3, 10.0, 10.4], "bonds_at_the_saddle": "C–C 1.74 Å", "log10_prefactor": 13.5}, {"step": "C2H2* → CHC* + H*", "rev-vdW-DF2": [0.09, 0.79, 6.3, 7.5, 8.4], "r²SCAN+rVV10": [-0.01, 0.75, 6.7, 7.9, 8.7], "optB88-vdW": [0.17, 0.86, 5.4, 6.9, 7.9], "RPBE": [0.16, 0.84, 5.7, 7.1, 8.1], "bonds_at_the_saddle": "C–H 1.54 Å", "log10_prefactor": 14.5}, {"step": "CHC* → C2* + H*", "times": "2", "rev-vdW-DF2": [0.84, 1.5, -1.5, 1.1, 2.9], "r²SCAN+rVV10": [0.73, 1.49, -1.4, 1.2, 3.0], "optB88-vdW": [0.82, 1.49, -1.4, 1.1, 3.0], "RPBE": [0.9, 1.55, -2.1, 0.6, 2.5], "bonds_at_the_saddle": "C–H 1.63 Å", "log10_prefactor": 14.3}, {"step": "C2* → 2 C*", "times": "2", "rev-vdW-DF2": [-1.88, 0.79, 4.3, 5.7, 6.7], "r²SCAN+rVV10": [-2.01, 0.79, 4.3, 5.7, 6.7], "optB88-vdW": [-1.68, 0.91, 3.0, 4.6, 5.8], "RPBE": [-1.75, 0.85, 3.7, 5.2, 6.3], "bonds_at_the_saddle": "C–C 1.80 Å", "log10_prefactor": 12.7}, {"step": "CH* → C* + H*", "rev-vdW-DF2": [-0.2, 0.64, 7.6, 8.6, 9.3], "r²SCAN+rVV10": [-0.31, 0.61, 8.0, 9.0, 9.6], "optB88-vdW": [-0.14, 0.74, 6.7, 7.8, 8.7], "RPBE": [-0.11, 0.73, 6.7, 7.9, 8.7], "bonds_at_the_saddle": "C–H 1.39 Å", "log10_prefactor": 14.3}, {"step": "2 H* → H2*, with no saddle by assumption", "times": "11/2", "note": "Many starts of H2* fell apart as they relaxed on the learned potential PET-MAD, so the simulation lets it split and rejoin with no saddle, beside any path that has one. DFT didn't test that.", "reaction_energy_eV": {"rev-vdW-DF2": 0.99, "r²SCAN+rVV10": 1.2, "optB88-vdW": 0.89, "RPBE": 0.8}}, {"step": "H2* → H2(g)", "times": "11/2", "rev-vdW-DF2": [0.05, 0.05, 11.3, 11.2, 11.2], "r²SCAN+rVV10": [0.08, 0.08, 11.0, 11.0, 11.0], "optB88-vdW": [0.07, 0.07, 11.1, 11.1, 11.1], "RPBE": [-0.05, 0.0, 12.4, 12.1, 11.9], "log10_prefactor": 11.7}, {"step": "Rh* → Rh(s)", "reaction_energy_eV": {"rev-vdW-DF2": -0.83, "r²SCAN+rVV10": -0.84, "optB88-vdW": -0.76, "RPBE": -0.67}}]}, {"dose": "HCOOH", "sum": "9 HCOOH(g) + 9 C* → 18 CO(g) + 9 H2(g)", "steps": [{"step": "HCOOH(g) → HCOOH*", "times": "9", "rev-vdW-DF2": [-0.79, 0.0, 5.1, 5.0, 5.0], "r²SCAN+rVV10": [-0.98, 0.0, 5.1, 5.0, 5.0], "optB88-vdW": [-0.82, 0.0, 5.1, 5.0, 5.0], "RPBE": [-0.17, 0.0, 3.3, 3.2, 3.1]}, {"step": "HCOOH* → HCO* + OH*", "times": "9", "rev-vdW-DF2": [-0.73, 0.28, 8.7, 9.2, 9.5], "r²SCAN+rVV10": [-0.97, 0.15, 10.2, 10.4, 10.5], "optB88-vdW": [-0.7, 0.3, 8.6, 9.1, 9.4], "RPBE": [-0.29, 0.67, 4.6, 5.8, 6.6], "bonds_at_the_saddle": "C–O 1.61 Å", "log10_prefactor": 11.7}, {"step": "HCO* → CO* + H*", "times": "9", "rev-vdW-DF2": [-0.65, 0.51, 9.2, 10.0, 10.6], "r²SCAN+rVV10": [-0.66, 0.45, 9.8, 10.5, 11.0], "optB88-vdW": [-0.65, 0.56, 8.7, 9.6, 10.2], "RPBE": [-0.87, 0.5, 9.4, 10.1, 10.7], "bonds_at_the_saddle": "C–H 1.43 Å", "log10_prefactor": 14.5}, {"step": "OH* → H* + O*", "times": "9", "rev-vdW-DF2": [0.03, 0.86, 5.6, 6.9, 7.8], "r²SCAN+rVV10": [-0.03, 0.95, 4.7, 6.1, 7.2], "optB88-vdW": [0.06, 0.92, 5.0, 6.4, 7.4], "RPBE": [0.17, 0.95, 4.6, 6.1, 7.1], "bonds_at_the_saddle": "O–H 1.44 Å", "log10_prefactor": 14.5}, {"step": "C* + O* → CO*", "times": "9", "rev-vdW-DF2": [-0.24, 1.76, -6.1, -2.8, -0.5], "r²SCAN+rVV10": [-0.05, 1.95, -8.1, -4.5, -2.0], "optB88-vdW": [-0.37, 1.76, -6.1, -2.8, -0.5], "RPBE": [-0.64, 1.67, -5.1, -2.0, 0.2], "bonds_at_the_saddle": "C–O 1.87 Å", "log10_prefactor": 12.6}, {"step": "CO* → CO(g)", "times": "18", "rev-vdW-DF2": [2.12, 2.12, -6.1, -2.3, 0.3], "r²SCAN+rVV10": [2.33, 2.33, -8.4, -4.2, -1.3], "optB88-vdW": [2.06, 2.06, -5.5, -1.8, 0.7], "RPBE": [1.66, 1.66, -1.3, 1.7, 3.7], "log10_prefactor": 16.3}, {"step": "2 H* → H2*, with no saddle by assumption", "times": "9", "values": "as above"}, {"step": "H2* → H2(g)", "times": "9", "values": "as above"}]}]}, "competing_reactions": {"fastest_steps_of_each_reactant_and_ligand": {"Rh(CH2CHCHCH2)(Cp)*": [{"step": "Rh(CH2CHCHCH2)(Cp)* → Rh(cyclo[CCHCHCHCH])(CH2CHCHCH2)* + H*", "values": "as above"}, {"step": "Rh(CH2CHCHCH2)(Cp)* → Rh(CH2CHCHCH)(Cp)* + H*", "rev-vdW-DF2": [-0.36, 0.69, 6.1, 7.3, 8.2], "r²SCAN+rVV10": [-0.4, 0.7, 6.1, 7.3, 8.2], "optB88-vdW": [-0.32, 0.72, 5.8, 7.1, 8.0], "RPBE": [-0.17, 0.61, 7.0, 8.0, 8.8], "bonds_at_the_saddle": "C–H 1.57 Å", "log10_prefactor": 13.4}, {"step": "Rh(CH2CHCHCH2)(Cp)* → Rh(Cp)* + CH2CHCHCH2*", "rev-vdW-DF2": [-0.45, 0.67, 5.8, 7.0, 7.9], "r²SCAN+rVV10": [-0.36, 0.67, 5.7, 7.0, 7.9], "optB88-vdW": [-0.63, 0.65, 6.0, 7.2, 8.1], "RPBE": [-1.22, 0.6, 6.6, 7.7, 8.5], "bonds_at_the_saddle": "Rh–C 3.08 Å", "log10_prefactor": 12.9}, {"step": "Rh(CH2CHCHCH2)(Cp)* → Rh(CH2CHCHCH2)Cp(g)", "rev-vdW-DF2": [3.98, 3.98, -25.3, -17.7, -12.4], "r²SCAN+rVV10": [4.63, 4.63, -32.2, -23.4, -17.3], "optB88-vdW": [3.82, 3.82, -23.6, -16.3, -11.2], "RPBE": [1.25, 1.25, 3.8, 6.3, 8.0], "log10_prefactor": 17.3}], "HCOOH*": [{"step": "HCOOH* → HCOO* + H*", "rev-vdW-DF2": [-0.68, 0.4, 10.5, 11.0, 11.3], "r²SCAN+rVV10": [-0.82, 0.41, 10.4, 10.9, 11.2], "optB88-vdW": [-0.69, 0.41, 10.5, 10.9, 11.2], "RPBE": [-0.5, 0.46, 9.8, 10.4, 10.8], "bonds_at_the_saddle": "O–H 1.48 Å", "log10_prefactor": 14.5}, {"step": "HCOOH* → COOH* + H*", "rev-vdW-DF2": [-0.78, 0.22, 10.2, 10.4, 10.6], "r²SCAN+rVV10": [-1.0, 0.07, 11.8, 11.7, 11.7], "optB88-vdW": [-0.67, 0.32, 9.2, 9.6, 9.9], "RPBE": [-0.4, 0.56, 6.6, 7.4, 8.0], "bonds_at_the_saddle": "C–H 1.32 Å", "log10_prefactor": 12.4}, {"step": "HCOOH* → HCOOH(g)", "rev-vdW-DF2": [0.79, 0.79, 8.2, 9.5, 10.4], "r²SCAN+rVV10": [0.98, 0.98, 6.1, 7.8, 9.0], "optB88-vdW": [0.82, 0.82, 7.8, 9.2, 10.1], "RPBE": [0.17, 0.17, 13.0, 13.1, 13.1], "log10_prefactor": 16.4}], "CH2CHCHCH2*": [{"step": "CH2CHCHCH2* → CH2CHCHCH* + H*", "rev-vdW-DF2": [0.01, 0.51, 8.5, 9.3, 9.8], "r²SCAN+rVV10": [-0.07, 0.48, 8.9, 9.5, 10.0], "optB88-vdW": [0.09, 0.6, 7.5, 8.4, 9.1], "RPBE": [0.16, 0.65, 7.1, 8.0, 8.7], "bonds_at_the_saddle": "C–H 1.62 Å", "log10_prefactor": 13.7}, {"step": "CH2CHCHCH2* → CH2CHCHCH2(g)", "rev-vdW-DF2": [2.72, 2.72, -10.7, -5.7, -2.3], "r²SCAN+rVV10": [3.12, 3.12, -15.0, -9.3, -5.3], "optB88-vdW": [2.64, 2.64, -9.8, -5.0, -1.7], "RPBE": [1.38, 1.38, 3.5, 6.0, 7.7], "log10_prefactor": 18.2}], "(Cp)*": [{"step": "(Cp)* → CHCHCHCHCH*", "rev-vdW-DF2": [0.54, 1.02, 2.1, 3.9, 5.2], "r²SCAN+rVV10": [0.43, 1.01, 2.1, 3.9, 5.2], "optB88-vdW": [0.61, 1.06, 1.7, 3.6, 4.9], "RPBE": [0.67, 1.07, 1.6, 3.5, 4.8], "bonds_at_the_saddle": "C–C 2.03 Å", "log10_prefactor": 12.8}, {"step": "(Cp)* → cyclo[CCHCHCHCH]* + H*", "rev-vdW-DF2": [0.83, 1.32, 0.3, 2.5, 4.1], "r²SCAN+rVV10": [0.79, 1.3, 0.5, 2.7, 4.2], "optB88-vdW": [0.85, 1.41, -0.7, 1.7, 3.4], "RPBE": [0.87, 1.39, -0.4, 1.9, 3.6], "bonds_at_the_saddle": "C–H 1.68 Å", "log10_prefactor": 14.1}]}, "the_precursor_alone": {"about": "One dose and purge of the precursor on the clean face at 400 °C, in rev-vdW-DF2's simulation.", "gases_given_off_less_taken_up_per_nm2": {"H2(g)": 6.8, "Rh(CH2CHCHCH2)Cp(g)": -1.7, "CH2CHCHCH2(g)": 0.18, "C2H2(g)": 0.085}, "left_on_each_nm2": {"C*": 8.2, "CCHCHCHC*": 1.2}, "one_of_its_routes": "Rh(CH2CHCHCH2)Cp(g) → Rh(s) + CCHCHCHC* + 4 H2(g) + 4 C*", "steps": [{"step": "Rh(CH2CHCHCH2)Cp(g) → Rh(CH2CHCHCH2)(Cp)*", "values": "as above"}, {"step": "Rh(CH2CHCHCH2)(Cp)* → Rh(cyclo[CCHCHCHCH])(CH2CHCHCH2)* + H*", "values": "as above"}, {"step": "Rh(cyclo[CCHCHCHCH])(CH2CHCHCH2)* → Rh(CH2CHCHCH2)* + cyclo[CCHCHCHCH]*", "values": "as above"}, {"step": "Rh(CH2CHCHCH2)* → Rh(CH2CHCHCH)* + H*", "values": "as above"}, {"step": "cyclo[CCHCHCHCH]* → cyclo[CCCHCHCH]* + H*", "values": "as above"}, {"step": "Rh(CH2CHCHCH)* → Rh* + CH2CHCHCH*", "values": "as above"}, {"step": "cyclo[CCCHCHCH]* → CCHCHCHC*", "values": "as above"}, {"step": "CH2CHCHCH* → CH2CHCCH* + H*", "values": "as above"}, {"step": "CH2CHCCH* → CHCHCCH* + H*", "values": "as above"}, {"step": "CHCHCCH* → CHCCHC* + H*", "values": "as above"}, {"step": "CHCCHC* → CHCCH* + C*", "values": "as above"}, {"step": "CHCCH* → CHC* + CH*", "values": "as above"}, {"step": "CHC* → CH* + C*", "rev-vdW-DF2": [-0.84, 1.13, 1.2, 3.2, 4.6], "r²SCAN+rVV10": [-0.97, 1.11, 1.4, 3.4, 4.8], "optB88-vdW": [-0.72, 1.21, 0.3, 2.5, 4.0], "RPBE": [-0.74, 1.21, 0.4, 2.5, 4.1], "bonds_at_the_saddle": "C–C 1.92 Å", "log10_prefactor": 13.1}, {"step": "CH* → C* + H*", "times": "2", "values": "as above"}, {"step": "2 H* → H2*, with no saddle by assumption", "times": "4", "values": "as above"}, {"step": "H2* → H2(g)", "times": "4", "values": "as above"}, {"step": "Rh* → Rh(s)", "values": "as above"}]}, "by_thermodynamics": {"about": "Each reactant's most favourable overall reaction by itself or with the film, whatever its rate, among the calculated solids and this network's gases, by rev-vdW-DF2's free energy at 300 °C.", "Rh(CH2CHCHCH2)Cp": {"reaction": "Rh(CH2CHCHCH2)Cp(g) → Rh(s) + 25/4 C(s) + 11/4 CH4(g)", "electronic energy, and free energy at 200, 300 and 400 °C with each gas at 1 bar, in eV": {"rev-vdW-DF2": [-4.74, -5.7, -5.88, -6.05], "r²SCAN+rVV10": [-4.87, -5.83, -6.01, -6.18], "optB88-vdW": [-4.88, -5.84, -6.02, -6.19], "RPBE": [-3.77, -4.73, -4.91, -5.08]}, "agreement": "The functionals agree on the sign at 300 °C, where they differ by up to 1.11 eV, or 19% of its mean size."}, "HCOOH": {"reaction": "HCOOH(g) → 3/4 CO2(g) + 1/4 CH4(g) + 1/2 H2O(g)", "electronic energy, and free energy at 200, 300 and 400 °C with each gas at 1 bar, in eV": {"rev-vdW-DF2": [-0.48, -0.78, -0.84, -0.9], "r²SCAN+rVV10": [-0.51, -0.81, -0.87, -0.93], "optB88-vdW": [-0.5, -0.8, -0.86, -0.92], "RPBE": [-0.62, -0.92, -0.98, -1.04]}, "agreement": "The functionals agree on the sign at 300 °C, where they differ by up to 0.14 eV, or 16% of its mean size."}}, "decomposition_in_the_gas": {"method": "Single points in Gaussian bases in our DFT code, on PBE0-D3(BJ) structures, for the single steps that a search with the learned potential OrbMol-v2 found likeliest. Saddles have transition-state theory's rates, and bonds that break without one a ceiling, from rejoining at every collision. The rates are for 10 Pa of the vapour in 100 Pa of N2, and are forward ones alone, so less is lost where the products rejoin. Surfaces, chains and routes of several steps aren't counted, and can be far faster. Against 5 measured rates of silanes' and aluminium alkyls' eliminations at high pressure, the rates were off by a mean factor of 18.1 in ωB97M-V, 19.8 in PBE0-D3(BJ) and 86.0 in r²SCAN-D4. As free-energy barriers, in ωB97M-V, 8 differences between them of over 0.2 eV (0.68 on average) were 29% off, and 100% had the right sign. So ωB97M-V missed our pass mark (tenfold, with differences under 50% off and 85% right in sign). No transition metal's rate was checked, nor the slowing at low pressure. These rates aren't in the simulation.", "Rh(CH2CHCHCH2)Cp": {"fastest_at_400_°C": "Rh(CH2CHCHCH2)Cp → RhCp + CH2CHCHCH2", "doubts": ["Some of these results are doubtful; see the notes after them."], "log10 of a ceiling on the calculated channels' forward rate per second at 200, 300 and 400 °C": {"ωB97M-V": [-13.3, -7.4, -3.3], "PBE0-D3(BJ)": [-15.5, -9.2, -4.9], "r²SCAN-D4": [-17.8, -11.2, -6.5], "ωB97M(2)": [-20.0, -13.0, -8.1], "CCSD(T)": [-18.4, -11.7, -6.9]}, "notes_on_the_results": {"doubts": ["The fastest channel, Rh(CH2CHCHCH2)Cp → RhCp + CH2CHCHCH2, needs a change of spin, so its real rate may be lower by many powers of ten.", "ωB97M-V's energy of Rh(CH2CHCHCH2)Cp → RhCp + CH2CHCHCH2 is 47 kJ/mol below CCSD(T)'s 361 (both electronic), so the main value is unsure."]}}, "HCOOH": {"fastest_at_400_°C": "HCOOH → H2O + CO", "log10 of the calculated channels' forward rate per second at 200, 300 and 400 °C": {"ωB97M-V": [-18.4, -13.1, -9.4], "PBE0-D3(BJ)": [-18.0, -12.8, -9.1], "r²SCAN-D4": [-16.7, -11.7, -8.2], "ωB97M(2)": [-18.3, -13.0, -9.3], "CCSD(T)": [-18.4, -13.1, -9.3]}}}}, "simulated_growth": {"about": "Simulated every 25 °C. Growth is the metal's atoms a nm² in the last cycle, and counts from 0.15. It's unlimited, as in chemical vapour deposition, if it's over 30 or if a dose of the precursor by itself still deposits over a quarter as much after 200 to 1,900 s of it, on the shared steps, which lack any traps or routes that this cycle's add. That deposit may then still be changing, by tenfold or more. What one reactant deposits otherwise is named at about that share, and etching is a net loss of the metal. Such rates assume an endless supply of gas. Self-limited growth needn't be saturated, since the cycle may clear the residues that stop a reactant by itself. A window is where growth is self-limited, the metal's share of the deposit is within 9 at.% of the film's, the precursor doesn't go on depositing with its residues, and no foreign solid is named. One is named only if it's favoured at the end of every dose (in unlimited growth, of the precursor's), among the elements and the incomplete set of compounds, nearly all binary, that were calculated. The face also has to hold over one atom a nm² of each of its foreign elements, even if only in whole ligands, so a solid may be favoured within a window too. Of several, the one that gains most for each of its atoms is named, though another may be more stable. Where the cycles swing, and no solid passes that test in all of them, one that passes it in over half of them is named. All four functionals put every checked deposition from a halide, a carbonyl or RuO4 too far uphill, by about half of its enthalpy's mean size, so a lack of growth, or etching, may be false even where they agree.", "doubt": "As the precursor lands, a ligand already lets go of much of its hold on the metal, so its binding includes that, and its first barriers aren't those of the whole molecule. Whether a search finds such a form is partly chance, and can make similar precursors' binding differ by over 2 eV. The precursor's carbon has no sink in the model's main runs, so any that stays shuts the face, and limits the growth by assumption. A lack of deposition by the precursor alone, or a window's upper end, is therefore no sign that it's stable. In the other limit, if its carbon can also become graphite with no barrier, which may be too easy, the precursor alone first goes on depositing at 275 °C in rev-vdW-DF2. Only bare C atoms and chains become graphite, so any other fragments can jam the face, and delay that by over 100 K. At 375 to 400 °C in rev-vdW-DF2; 400 °C in r²SCAN+rVV10; 350 to 400 and 450 °C in optB88-vdW the cycles don't settle, but swing, and their mean is given. Such swings need the model's uniform layer, and may not be real. Near or below the simulated amounts of C*, DFT's layers rebuild the face or react, so their saturation is unsure, and a real face may go on reacting.", "rev-vdW-DF2": {"outcomes": {"50 to 425 °C": "no growth of Rh, with solid C favoured", "450 to 475 °C": "self-limited growth, with solid C favoured", "500 to 650 °C": "self-limited growth"}, "°C": [100, 150, 200, 250, 300, 350, 400], "Rh in a cycle": [0.033, 0.011, 0, 0.0069, 0, 0, 0.051], "Rh from the precursor alone, with no sink for its carbon": [0, 0, 0, 0, 0, 0, 0], "Rh from the precursor alone, if its residues can form solids, and its carbon graphite, with no barrier": [0, 0.022, 0.022, 0, 4.9, 4.5, 9.4], "still_changing_in_the_last_cycle": "50 and 250 °C", "where_the_layer_swings_from_cycle_to_cycle_so_that_the_last_ones'_mean_is_given": "375 to 500 °C", "C left in broken ligands by its first dose": [13, 17, 17, 16, 14, 14, 14], "at_400_°C_where_the_cycles_give_no_growth": {"left_on_each_nm2": {"C*": 12, "CCHCHCHC*": 0.053}}}, "r²SCAN+rVV10": {"outcomes": {"50 to 100 °C": "no growth of Rh, with solid C favoured", "125 to 150 °C": "self-limited growth, with solid C favoured", "175 to 325 °C": "no growth of Rh, with solid C favoured", "350 to 425 °C": "self-limited growth, with solid C favoured", "450 to 650 °C": "self-limited growth"}, "°C": [100, 150, 200, 250, 300, 350, 400], "Rh in a cycle": [0.048, 0.19, 0, 0, 0.025, 0.17, 1.2], "Rh from the precursor alone, with no sink for its carbon": [0, 0, 0, 0, 0, 0, 0], "Rh from the precursor alone, if its residues can form solids, and its carbon graphite, with no barrier": [0, 0, 0, 0, 0, 3.8, 5.1], "still_changing_in_the_last_cycle": "150 and 300 °C", "earlier_cycles_that_did_grow_where_the_last_doesn't,_if_ten_or_more": {"175 °C": 16, "325 °C": 11}, "where_the_layer_swings_from_cycle_to_cycle_so_that_the_last_ones'_mean_is_given": "400 and 500 to 525 °C", "C left in broken ligands by its first dose": [14, 17, 16, 16, 15, 14, 14], "at_100_°C_where_the_cycles_give_no_growth": {"left_on_each_nm2": {"H*": 5.2, "CHCHCCHCH*": 2.6, "O*": 1.9, "CO*": 1.4}, "most_limiting_step": "Rh(CH2CHCHCH2)(Cp)* → Rh(Cp)* + CH2CHCHCH2*, in the dose and purge of Rh(CH2CHCHCH2)Cp. Its barrier on the bare face is 0.67 eV. Made ten times faster both ways, it raises the growth a few cycles later from 0.048 to 0.094, the most of 19 tried that pile up no residue. Over the last 20 of 200 more cycles the mean growth is 0.08 with that haste, and 0.047 without."}}, "optB88-vdW": {"outcomes": {"50 to 375 °C": "no growth of Rh, with solid C favoured", "400 to 425 °C": "self-limited growth, with solid C favoured", "450 to 650 °C": "self-limited growth"}, "°C": [100, 150, 200, 250, 300, 350, 400], "Rh in a cycle": [0.031, 0.051, 0, 0, 0, 0.057, 0.26], "Rh from the precursor alone, with no sink for its carbon": [0, 0, 0, 0, 0, 0, 0], "Rh from the precursor alone, if its residues can form solids, and its carbon graphite, with no barrier": [0, 0, 0.72, 3.0, 4.2, 4.9, 14], "still_changing_in_the_last_cycle": "50, 175 and 275 °C", "where_the_layer_swings_from_cycle_to_cycle_so_that_the_last_ones'_mean_is_given": "350 to 475 °C", "C left in broken ligands by its first dose": [7.3, 17, 17, 16, 16, 15, 14], "at_375_°C_where_the_cycles_give_no_growth": {"left_on_each_nm2": {"C*": 12, "CCHCHCHC*": 0.09}}}, "RPBE": {"outcomes": {"50 to 550 °C": "no growth of Rh, with solid C favoured", "575 to 650 °C": "self-limited growth"}, "°C": [100, 150, 200, 250, 300, 350, 400], "Rh in a cycle": [0, 0, 0, 0, 0, 0, 0], "Rh from the precursor alone, with no sink for its carbon": [0.013, 0, 0, 0, 0, 0, 0], "Rh from the precursor alone, if its residues can form solids, and its carbon graphite, with no barrier": [0.007, 0.0064, 0.4, 1.1, 0.86, 0.62, 0.47], "C left in broken ligands by its first dose": [9.1, 12, 11, 9.7, 7.9, 6.9, 6.8], "at_400_°C_where_the_cycles_give_no_growth": {"left_on_each_nm2": {"C*": 6.9}, "most_limiting_step": "HCOOH* → COOH* + H*, in the dose and purge of HCOOH. Its barrier on the bare face is 0.56 eV. Made ten times faster both ways, it raises the growth a few cycles later from 5.1e-05 to 0.00015, the most of 33 tried that pile up no residue. Over the last 20 of 200 more cycles the mean growth is 0.00059 with that haste, and 5.1e-05 without."}}, "rev-vdW-DF2, if every adsorbate crowds every other": {"50 to 650 °C": "no growth of Rh, with solid C favoured"}}, "one_simulated_cycle": {"about": "The mean of the last 45 of the 100 cycles, which swing, of rev-vdW-DF2's simulation at 450 °C, on each nm². Only the largest amounts are given.", "doses": [{"dose": "Rh(CH2CHCHCH2)Cp", "gases_given_off_less_taken_up": {"H2(g)": 1.0, "Rh(CH2CHCHCH2)Cp(g)": -0.22, "CH2CHCHCH2(g)": 0.049, "C2H2(g)": 0.034}, "left_after_its_purge": {"C*": 12}}, {"dose": "HCOOH", "gases_given_off_less_taken_up": {"HCOOH(g)": -97000, "H2(g)": 96000, "CO2(g)": 96000, "CO(g)": 1200, "H2O(g)": 1200, "C2H2(g)": 0.061}, "left_after_its_purge": {"C*": 11}}]}, "simulated_window_up_to_400_°C": {"rev-vdW-DF2": "none", "r²SCAN+rVV10": "none", "optB88-vdW": "none", "RPBE": "none", "agreement": "No functional has one.", "rev-vdW-DF2, if every adsorbate crowds every other": "none", "self-limited growth, without the window's other conditions": {"rev-vdW-DF2": "none", "r²SCAN+rVV10": "125 to 150 and 350 to 400 °C", "optB88-vdW": "400 °C", "RPBE": "none"}}}